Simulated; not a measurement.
{"formula": "Li3BN2", "space_group": "P2_1/c", "property": "Seebeck coefficient against doping and temperature", "of": {"carriers": "electrons"}, "method": {"name": "Boltzmann equation at a constant relaxation time, on r²SCAN's bands with spin–orbit coupling", "program": "The DFT code and BoltzTraP2 26.3.1", "known_error": "In our only tests with gaps over 1 eV in r²SCAN, on three oxides and TiCoSb, whose gaps reach 2.2 eV, it fell short of all 14 measured coefficients, typically by a third."}, "notes": ["BoltzTraP2 interpolated the bands from 274 k-points that symmetry leaves distinct, and misses further points near the edges by about 2 meV.", "Each mass is that of one parabolic band with as many electrons and the same conductivity or Seebeck coefficient.", "The values without an axis are for grains of all orientations side by side. In so low a symmetry the axes are the conductivity's principal ones, which are found anew at each doping and temperature.", "While one sign of carrier conducts, the coefficient depends on how the relaxation time changes with energy, and not on its length. The second set of values has scattering in proportion to the density of states, which in doped crystals missed measurements by more, nearly always falling short, and sometimes had the wrong sign.", "The highest power factor is sought among the dopings of 10¹⁷ to 10²¹ per cm³ that give the coefficient the carriers' own sign, and leave the Fermi level within 0.5 eV of the gap.", "Doping only moves the Fermi level in the static crystal's bands, which is crude at 10²¹ per cm³. Phonon drag and polarons are left out, and whether the crystal can be so doped or so heated isn't calculated.", "The remaining notes are on the crystal's structure and ground state.", "The gap in r²SCAN is typically 20 to 30% too narrow, by our tests."], "structure": {"cell": {"a": 5.105, "b": 7.039, "c": 6.722, "beta": 112.85}, "sites": [["Li", "4e", 0.2428, 0.2078, 0.3136], ["Li", "4e", 0.2487, 0.5126, 0.1247], ["Li", "4e", 0.2503, 0.5167, 0.5012], ["B", "4e", 0.2851, 0.6803, 0.8239], ["N", "4e", 0.0652, 0.5618, 0.7813], ["N", "4e", 0.4938, 0.2032, 0.1338]], "relaxed_in": "r²SCAN", "starting_structure": "a calculated one from the Materials Project"}, "values": {"net_doping_per_cm3": [1e+18, 1e+19, 1e+20, 1e+21], "seebeck_coefficient_microvolt_per_K": {"300 K": [-505, -313, -147, -38], "600 K": [-611, -414, -224, -76], "900 K": [-667, -469, -275, -110]}, "seebeck_coefficient_with_scattering_by_density_of_states_microvolt_per_K": {"300 K": [-400, -213, -89, -13], "600 K": [-532, -337, -165, -37], "900 K": [-600, -402, -215, -61]}, "seebeck_coefficient_by_axis_microvolt_per_K": {"best conducting": {"300 K": [-505, -313, -150, -39], "600 K": [-614, -417, -228, -79], "900 K": [-671, -473, -279, -114]}, "second": {"300 K": [-510, -318, -153, -37], "600 K": [-617, -420, -230, -76], "900 K": [-671, -473, -279, -110]}, "third": {"300 K": [-497, -304, -133, -37], "600 K": [-594, -396, -206, -71], "900 K": [-649, -452, -258, -100]}}, "conductivity_over_relaxation_time_1e18_per_ohm_m_s": {"300 K": [0.043, 0.43, 4.1, 34], "600 K": [0.04, 0.39, 3.8, 33], "900 K": [0.037, 0.37, 3.6, 32]}, "conductivity_over_relaxation_time_by_axis_1e18_per_ohm_m_s": {"best conducting": {"300 K": [0.053, 0.53, 5.0, 43], "600 K": [0.049, 0.49, 4.8, 43], "900 K": [0.046, 0.46, 4.6, 42]}, "second": {"300 K": [0.048, 0.48, 4.7, 41], "600 K": [0.046, 0.46, 4.5, 40], "900 K": [0.044, 0.44, 4.3, 39]}, "third": {"300 K": [0.029, 0.29, 2.6, 16], "600 K": [0.024, 0.24, 2.2, 16], "900 K": [0.02, 0.2, 1.9, 15]}}, "fermi_level_above_the_conduction_band_bottom_eV": {"300 K": [-0.08, -0.01, 0.07, 0.28], "600 K": [-0.22, -0.1, 0.03, 0.27], "900 K": [-0.39, -0.21, -0.02, 0.25]}, "conductivity_mass_in_electron_masses": {"300 K": [0.65, 0.65, 0.68, 0.84], "600 K": [0.71, 0.71, 0.73, 0.85], "900 K": [0.77, 0.77, 0.78, 0.88]}, "seebeck_mass_in_electron_masses": {"300 K": [1.1, 1.1, 1.3, 1.3], "600 K": [1.2, 1.2, 1.3, 1.3], "900 K": [1.3, 1.3, 1.3, 1.3]}, "highest_power_factor_over_relaxation_time_1e10_W_per_m_K2_s": {"300 K": 9.0, "600 K": 23, "900 K": 40}, "doping_at_that_power_factor_per_cm3": {"300 K": 1e+20, "600 K": 3e+20, "900 K": 6e+20}, "seebeck_coefficient_at_that_power_factor_microvolt_per_K": {"300 K": -128, "600 K": -145, "900 K": -140}, "gap_of_these_bands_eV": 4.0}, "ground_state": {"method": "r²SCAN", "program": "dft", "energy_above_hull_meV_per_atom": 0, "magnetic_order": "none"}, "notes_on_the_results": {"notes": ["The bands have a gap of 4.00 eV, against a gap of 4.00 eV without spin–orbit coupling.", "Within 0.3 eV of their bottom, the conduction bands have minima at Γ (one valley), at a point near k = (0.3, 0, 0) (2 valleys, 0.04 eV higher) and at a point near k = (0.15, 0, 0) (2 valleys, 0.28 eV higher). Here k is in the reciprocal axes of the conventional cell. Valleys with a barrier of under 15 meV between them count as one."]}, "run_times": {"this_property": ["r²SCAN+SOC single point with band energies, 3 runs (24 atoms, 48 k-points): from 9 s (bands at 56 k-points) to 47 s (bands at 179 k-points) on 16 vCPUs, summing to 73 s.", "BoltzTraP2, band interpolation and Boltzmann transport (24 atoms, 11 bands, 274 irreducible k-points): 5 s on 4 vCPUs (Intel Xeon).", "BoltzTraP2, band interpolation and search for valleys (24 atoms, 11 bands, 274 irreducible k-points): 3 s on 4 vCPUs (Intel Xeon).", "Together these used 20 vCPU-minutes."]}}